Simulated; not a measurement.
{"formula": "Hf2TiInN", "space_group": "P4/mmm", "property": "plasma frequency and Fermi velocity", "method": {"name": "r²SCAN", "program": "The DFT code and BoltzTraP2 26.3.1", "known_error": "In our tests on 28 metals, its plasma frequencies missed the measured ones by 13% in the median and were mostly too high, most of all in the magnets Fe and FeSn, at 1.7 and 2.6 times the measured."}, "notes": ["BoltzTraP2 interpolated the bands from 5292 irreducible k-points. The sums over the Fermi surface are at 300 K, without spin–orbit coupling. The plasma frequency is Drude's, unscreened. All electrons are taken to have one mean free path λ, which isn't calculated. Correlations that make electrons heavier are left out.", "These are the figures of the magnetic order that is given, and can change much with that order.", "The remaining notes are on the crystal's structure and ground state.", "r²SCAN can give a metal moments that are too large, or that the real one lacks, and can choose the wrong order."], "structure": {"cell": {"a": 4.513, "c": 4.092}, "sites": [["Hf", "2e", 0, 0.5, 0.5], ["Ti", "1a", 0, 0, 0], ["In", "1c", 0.5, 0.5, 0], ["N", "1b", 0, 0, 0.5]], "relaxed_in": "r²SCAN", "starting_structure": "a calculated one from the Alexandria database"}, "values": {"plasma_frequency_eV": 1.83, "rms_fermi_velocity_1e5_m_per_s": 2.65, "resistivity_times_mean_free_path_1e-16_ohm_m2": 40.8}, "ground_state": {"method": "r²SCAN", "program": "dft", "energy_above_hull_meV_per_atom": 75, "magnetic_order": "antiferromagnetic"}, "notes_on_the_results": {"notes": ["On their own k-mesh, these sums have 0.30 states per eV and atom at the Fermi level.", "The resistivity times λ is 42.3 × 10⁻¹⁶ Ω m² in the ab plane and 38.1 along c, with a harmonic mean of 40.8."]}, "run_times": {"this_property": ["r²SCAN single point with band energies, 17 runs (10 atoms, 512 k-points, spin-polarised): from 22 s (bands at 54 k-points) to 63 s (bands at 882 k-points) on 16 vCPUs, summing to 12 min.", "BoltzTraP2, band interpolation and Boltzmann transport, 5 runs (10 atoms, 16 bands): from 5 s (54 irreducible k-points) to 41 s (1,969 irreducible k-points) on 4 vCPUs (AMD EPYC), summing to 65 s.", "BoltzTraP2, band interpolation and Boltzmann transport (10 atoms, 16 bands, 5,292 irreducible k-points): 2.8 min on 32 vCPUs (AMD EPYC).", "Together these used 4.8 vCPU-hours."]}}